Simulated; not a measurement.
{"formula": "Pd15AuBi4", "space_group": "P4/mmm", "property": "relaxed structure and formation energy", "method": {"name": "r²SCAN", "program": "dft", "known_error": "On compounds other than oxides and halides in our tests, it missed measured formation enthalpies by 0.06 eV per atom and volumes by 1.6% on average. Its competing phases and elements may have used any of our builds. Put on one zero, their energies agreed within 0.13 meV per atom in nine of ten, but about one magnetic run in fifty ended in another state."}, "notes": ["A learned potential took the relaxation's first steps, and DFT finished it. No distortion of lower symmetry was looked for, except any that an order of spins or orbitals brings, so the crystal may be unstable against one.", "The values with spin–orbit coupling rest on a further run, with no atom moved. All the others leave it out. In our tests on four compounds of Pb, formation energies lay 0.12 eV per atom below measured enthalpies on average without the coupling, and 0.03 below with it.", "The hull is built from a list of measured and predicted phases of these elements, in the same method. Most of those were relaxed by a learned potential and then loosely by DFT, which in a few left the potential's cell as it was.", "In our tests the cohesive energies of 22 transition metals missed by 0.4 eV per atom on average, and a compound carries its elements' errors in proportion.", "Without spin–orbit coupling, which lowers free atoms of Tl, Pb, Bi and Po, the cohesive energy is too high.", "The states at the Fermi level are averaged over about 0.1 eV.", "A label such as Pd1 counts that element's sites, in the structure's order.", "The formation energy is relative to fcc Pd (ferromagnetic in r²SCAN, unlike the real metal; the moments lower that metal by about 10 meV per Pd atom), fcc Au and rhombohedral Bi.", "Our list of phases has no other structure of this formula, so none was compared."], "values": {"formation_energy_eV_per_atom": -0.215, "energy_above_hull_meV_per_atom": 5, "cohesive_energy_eV_per_atom": 3.92, "band_gap_eV": 0.0, "states_at_fermi_level_per_eV_per_atom": 0.31, "unenhanced_sommerfeld_coefficient_mJ_per_K2_per_mol_of_atoms": 0.72, "density_g_per_cm3": 12.92, "volume_Å3_per_atom": 16.9, "magnetic_order": "none", "formation_energy_with_spin_orbit_eV_per_atom": -0.169, "band_gap_with_spin_orbit_eV": 0.0, "states_at_fermi_level_with_spin_orbit_per_eV_per_atom": 0.35, "dimensions_of_bonding": 3, "is_polar": false, "nearest_neighbours_Å": {"Pd–Bi": 2.78, "Pd–Au": 2.82, "Pd–Pd": 2.82}, "neighbours": {"Pd1": "8 Pd at 2.82 Å and 4 Au at 2.89 Å [cuboctahedron]", "Pd2, Pd3, Pd4 and Pd6": "8 Pd at 2.84 to 2.97 Å and 4 Bi at 2.85 to 3.03 Å [cuboctahedron]", "Pd5": "2 Bi at 2.78 Å, 8 Pd (2 at 2.82, 4 at 2.89 and 2 at 2.97 Å) and 2 Au at 2.82 Å [cuboctahedron]", "Au": "12 Pd (8 at 2.82 and 4 at 2.89 Å) [cuboctahedron]", "Bi1 and Bi2": "12 Pd at 2.78 to 3.03 Å [cuboctahedron]"}, "shortest_distances_of_other_pairs_Å": {"Au–Bi": 3.83}, "lowest_mixture_of_other_formulas": [{"formula": "Pd12AuBi3", "space_group": "P4/mmm", "share_of_atoms": 0.8, "formation_energy_eV_per_atom": -0.215, "structure_is_from": "Alexandria"}, {"formula": "Pd3Bi", "space_group": "Pmma", "share_of_atoms": 0.2, "formation_energy_eV_per_atom": -0.239, "structure_is_from": "the Materials Project"}], "energy_above_that_mixture_meV_per_atom": 5}, "structure": {"cell": {"a": 4.081, "c": 20.3}, "sites": [["Pd", "1a", 0, 0, 0], ["Pd", "2e", 0, 0.5, 0.5], ["Pd", "2g", 0, 0, 0.2016], ["Pd", "2g", 0, 0, 0.4005], ["Pd", "4i", 0, 0.5, 0.0957], ["Pd", "4i", 0, 0.5, 0.2986], ["Au", "1c", 0.5, 0.5, 0], ["Bi", "2h", 0.5, 0.5, 0.1885], ["Bi", "2h", 0.5, 0.5, 0.3969]], "relaxed_in": "r²SCAN", "before_relaxation": {"source": "a calculated one from the Alexandria database", "space_group": "P4/mmm", "cell": {"a": 4.118, "c": 20.491}, "sites": [["Pd", "1a", 0, 0, 0], ["Pd", "2e", 0, 0.5, 0.5], ["Pd", "2g", 0, 0, 0.2014], ["Pd", "2g", 0, 0, 0.4002], ["Pd", "4i", 0, 0.5, 0.0959], ["Pd", "4i", 0, 0.5, 0.2984], ["Au", "1c", 0.5, 0.5, 0], ["Bi", "2h", 0.5, 0.5, 0.1893], ["Bi", "2h", 0.5, 0.5, 0.3972]]}}, "notes_on_the_results": {"notes": ["The relaxed crystal is itself among the listed phases, one from Alexandria.", "No lower state came from starting with parallel spins."]}, "run_times": {"relaxation_and_ground_state": ["The learned potential PET-MAD, first guess at the structure, which DFT may not use (20 atoms): 10 s on 4 vCPUs (AMD EPYC).", "r²SCAN single point, 4 runs (20 atoms): from 29 s (98 k-points, light settings) to 42 s (98 k-points, spin-polarised, light settings) on 4 vCPUs (Intel Xeon), summing to 2.4 min.", "r²SCAN single point (20 atoms, 676 k-points): 17 s on 16 vCPUs (AMD EPYC).", "r²SCAN relaxation (20 atoms, 128 k-points, 6 steps): 36 s on 16 vCPUs (Intel Xeon).", "r²SCAN single point with band energies (20 atoms, 128 k-points, bands at 96 k-points): 44 s on 16 vCPUs (Intel Xeon).", "r²SCAN single point with density of states (20 atoms, 50 k-points, 400-point k-mesh for the density of states): 32 s on 16 vCPUs (Intel Xeon).", "r²SCAN+SOC single point with density of states (20 atoms, 50 k-points, 400-point k-mesh for the density of states): 40 s on 16 vCPUs (Intel Xeon).", "Together these used 55 vCPU-minutes."]}}